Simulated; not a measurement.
{"property": "hyperfine couplings of a paramagnetic defect, as ESR and ENDOR would see them", "host": "wurtzite ZnO", "formula": "ZnO", "defect": "Ag on a site of Zn next to a vacancy of Zn", "symbol": "Ag_Zn–v_Zn", "charge": 0, "spin_S": "1/2", "method": "Every coupling is calculated by DFT, and not measured, in the plane-wave PAW program VASP 6.6.1 (a patched build), with the tensors as in Szász, Hornos, Marsman and Gali (Phys. Rev. B 88, 075202). Each is under its method's name: the screened hybrid HSE06; DD-PBE0, an unscreened hybrid with a share of 1/ε∞ = 0.229 of exact exchange (with ε∞ from r²SCAN in our DFT code); the meta-GGA r²SCAN; or the GGA PBEsol. With less exact exchange a trapped carrier tends to spread further. The cell has 140 sites, on r²SCAN's lattice from our DFT code, with the Γ point alone, a cutoff of 400 eV and the PAW files Ag_sv_GW, O and Zn_GW. The starting structure and the spin came from an earlier search over sites, shapes and spins, in r²SCAN and HSE06 in our DFT code. HSE06 relaxed it at that spin, aiming at forces under 0.05 eV/Å. Each method was then made self-consistent at that one structure and spin, from HSE06's orbitals. To show the one k-point's error, which is probably smaller in the hybrids, PBEsol was also run on a 2×2×2 Monkhorst–Pack mesh. The contact term includes VASP's perturbative term for the core's polarisation at Ag and O, which VASP finds with a GGA's potential in every method. It leaves out the frozen core's polarisation at Zn. The calculation is scalar-relativistic, with no spin–orbit coupling, and so has no g shift and no orbital term. It has no vibrations either. Nuclear spins, moments and abundances are from EasySpin's table, after Stone (IAEA INDC(NDS)-0658 and 0650). For Zn the quadrupole moment is from Stone's later table (INDC(NDS)-0833).", "lab_check": "For nuclei other than transition-metal guests' own, the method passed its check against 73 measured couplings of 45 centres: HSE06's median error in a coupling's size was 7%, with 65 within 30%. DD-PBE0's was 7%, r²SCAN's 10% and PBEsol's 19%. HSE06's median error in 16 measured quadrupole couplings' sizes was 8%, and 58 of 71 centres had the point group of their source's model. Signs weren't checked, and many of the measured values were read from abstracts or from others' tables. Another 8 measured centres have no finished calculation.", "known_error": "In tests in HSE06 on a few centres, the largest coupling of the atom with the most spin changed by up to 7% in a cell twice as large (5 centres, in SiC, AlN, Si₃N₄ and HfO₂), by up to 3% with a higher cutoff and finer grids (9 centres), and by under 1% when relaxed further (10). In the first two of those tests, weaker couplings changed by up to 11% and 6%. All of those were at the Γ point. For five more centres in smaller cells of InGaZnO₄, In₂O₃ and ZnO, three of them at a mean-value point, the higher cutoff and finer grids changed none by over 4%. In narrower gaps the spin reaches further, and the errors are larger: for Se⁺ in Si, in PBEsol, 512 sites on a mesh changed the nearest Si's coupling by about 20%, and a weaker one by over a factor of two. Each PAW file was tested on a few small radicals or free ions, against all-electron X2C in PySCF in the same functional, with the coupling's operator by our own code. Each isotope below has VASP's error in a for the worst test with s-like spin, and for the worst with pure p or d spin, whose a comes from polarisation alone, where there was such a test. Those errors are percentages of the all-electron HSE06 value, and a positive one lies on the side away from zero. With p or d spin, much of r²SCAN's and PBEsol's difference from HSE06 in a is this error in the core's treatment, so b and the atoms' spins compare the functionals more fairly. The field gradients weren't tested in that way. Quadrupole couplings of B, Zn, Ga, Ge and In may be somewhat off. Searching 61 defects again, with three times the random moves, found a lower state at 7 of their 183 stable charges (4%).", "definitions": "Couplings are for H = S·A·I, with the state's whole spin S, and include the sign of the isotope's magnetic moment. The isotropic part a is the contact term. The axial part b is half of the dipolar principal value of largest size, so an axial tensor has a + 2b along its axis and a − b across it. At g = 2, 28.0 MHz splits a line by 1 mT. Vzz is the electric field gradient's principal value of largest size, and η is |Vxx − Vyy|/|Vzz|. In the methods other than HSE06, b and Vzz are from the principal values whose axes lie nearest to HSE06's. An atom's spin is the net spin, in electrons, of all the space that is nearer to it than to any other atom, so a vacancy's is shared among its neighbours. The parts by angular momentum are those within its PAW sphere, which misses much of a diffuse orbital and can take in some of a neighbour's. Places are in Å from the defect's middle. They and the axes are in the Cartesian frame of the primitive cell below. A small v is a vacancy.", "notes": ["Another state, with S = 3/2, was relaxed too, and in HSE06 lies 0.22 eV above this one.", "In PBEsol a level is partly filled, or a filled one lies above an empty one, so there the state isn't a gapped ground state at this spin."], "structure_in_HSE06": {"in_words": "One Ag lies 0.68 Å from a 4-fold site of Zn, with 4 O at 1.89 to 2.29 Å. A 4-fold site of Zn is empty, 2.54 Å from the Ag.", "atoms_as_element_x_y_z_spin": ["Ag 0.00 -0.69 -1.07 0.00", "O 0.00 -1.70 0.53 0.00", "O 0.00 0.83 -2.32 0.00", "O 1.67 1.59 0.36 0.01", "O -1.68 1.59 0.36 0.01", "O 0.00 0.66 3.31 0.88", "O 1.59 -2.00 -2.06 0.00", "O -1.59 -2.01 -2.06 0.00"]}, "spin_on_all_atoms_by_element": {"HSE06": {"Ag": 0.0, "O": 0.99, "Zn": 0.01}, "DD-PBE0": {"Ag": 0.0, "O": 0.99, "Zn": 0.01}, "r²SCAN": {"Ag": 0.0, "O": 0.93, "Zn": 0.07}, "PBEsol": {"Ag": 0.0, "O": 0.88, "Zn": 0.13}, "PBEsol on the mesh": {"Ag": 0.0, "O": 0.88, "Zn": 0.12}}, "isotopes": {"¹⁰⁷Ag": {"I": "1/2", "γ/2π_MHz/T": -1.731, "natural_abundance_percent": 51.839, "tests_on_radicals": {"with pure d spin": {"all_electron_a_in_HSE06_MHz": 108, "VASP's_error_percent": {"HSE06": 2}}, "with s-like spin": {"all_electron_a_in_HSE06_MHz": -1759, "VASP's_error_percent": {"HSE06": 1, "r²SCAN": 1, "PBEsol": 0}}, "VASP's_error_in_b_in_HSE06_percent": 1}}, "¹⁷O": {"I": "5/2", "γ/2π_MHz/T": -5.774, "Q_barn": -0.0256, "natural_abundance_percent": 0.038, "tests_on_radicals": {"with s-like spin": {"all_electron_a_in_HSE06_MHz": -275, "VASP's_error_percent": {"HSE06": 3, "r²SCAN": 15, "PBEsol": 6}}, "with pure p spin": {"all_electron_a_in_HSE06_MHz": -58.8, "VASP's_error_percent": {"HSE06": 5, "r²SCAN": 69, "PBEsol": 19}}, "VASP's_error_in_b_in_HSE06_percent": 2}}, "⁶⁷Zn": {"I": "5/2", "γ/2π_MHz/T": 2.669, "Q_barn": 0.122, "natural_abundance_percent": 4.1, "tests_on_radicals": {"with s-like spin": {"all_electron_a_in_HSE06_MHz": 577, "VASP's_error_percent": {"HSE06": -2, "r²SCAN": -1, "PBEsol": 0}}, "VASP's_error_in_b_in_HSE06_percent": 3}}}, "about_the_shells": "No symmetry was imposed on the runs. The approximate point group has those of the crystal's operations that keep the nearby atoms within 0.07 Å (0.2 Å in a flexible network, if its bonds match), and the main spins and their couplings within 15%, in HSE06 or on a mesh if one was run. Spins and tensors are averaged over it, since the supercell and its k-point often have less symmetry than the defect. Where they split like nuclei by more than that, the group found is too low. A shell is the nuclei of one element that lie about as far from the defect's middle and whose principal values match within about 5% of the largest, by symmetry or by chance. Its values are their mean, and its place, neighbours and axis are those of one of them. Only the defect's own atoms, those with the most spin and the most strongly coupled are given, and none that lies nearly as close to the defect's image in the next cell. The values are for one frozen structure, whose spin can be gathered on fewer atoms than ESR finds. A real centre that hops or tunnels between like distortions shows their average, and one on another of the host's sites may differ.", "approximate_point_group": "Cs", "shells": [{"nucleus": "¹⁰⁷Ag", "count": 1, "role": "the defect's own", "place_Å": "0.00 -0.69 -1.07", "from_the_nearest_atom_with_the_most_spin_Å": 4.58, "neighbours": "4 O at 1.89 to 2.29 Å", "spin_on_each_atom": {"HSE06": 0.0, "DD-PBE0": 0.0, "r²SCAN": 0.0, "PBEsol": -0.003, "PBEsol on the mesh": 0.0}, "isotropic_a_MHz": {"HSE06": -0.26, "DD-PBE0": -0.25, "r²SCAN": 0.15, "PBEsol": 4.92, "PBEsol on the mesh": 1.06}, "core's_part_of_a_in_HSE06_MHz": -0.01, "axial_b_MHz": {"HSE06": -0.05, "DD-PBE0": -0.03, "r²SCAN": -0.36, "PBEsol": -0.49, "PBEsol on the mesh": -0.06}, "principal_values_in_HSE06_MHz": [-0.36, -0.22, -0.18], "axis_of_b_in_HSE06": "0.00 0.99 0.17"}, {"nucleus": "¹⁷O", "count": 1, "role": "the one with the most spin in HSE06", "place_Å": "0.00 0.66 3.31", "neighbours": "3 Zn at 2.01 Å", "spin_on_each_atom": {"HSE06": 0.875, "DD-PBE0": 0.863, "r²SCAN": 0.6, "PBEsol": 0.398, "PBEsol on the mesh": 0.416}, "spin_in_its_sphere_in_HSE06": {"s": 0.013, "p": 0.695}, "isotropic_a_MHz": {"HSE06": -55.4, "DD-PBE0": -53.1, "r²SCAN": -74.3, "PBEsol": -16.2, "PBEsol on the mesh": -17.1}, "core's_part_of_a_in_HSE06_MHz": 110, "axial_b_MHz": {"HSE06": -128, "DD-PBE0": -127, "r²SCAN": -88.8, "PBEsol on the mesh": -56.7}, "principal_values_in_HSE06_MHz": [-312, 72.6, 72.6], "axis_of_b_in_HSE06": "0.00 -0.02 1.00", "quadrupole_coupling_eQVzz/h_MHz": {"HSE06": -13.5, "DD-PBE0": -13.3, "r²SCAN": -7.55, "PBEsol": -2.75, "PBEsol on the mesh": -2.82}, "η_in_HSE06": 0.01}, {"nucleus": "⁶⁷Zn", "count": 1, "place_Å": "0.00 -1.31 3.67", "from_the_nearest_atom_with_the_most_spin_Å": 2.01, "neighbours": "4 O at 1.94 to 2.01 Å", "spin_on_each_atom": {"HSE06": 0.003, "DD-PBE0": 0.004, "r²SCAN": 0.009, "PBEsol": 0.011, "PBEsol on the mesh": 0.01}, "spin_in_its_sphere_in_HSE06": {"s": -0.004, "p": -0.006, "d": 0.014}, "isotropic_a_MHz": {"HSE06": -17.4, "DD-PBE0": -17.5, "r²SCAN": -18.6, "PBEsol": -12.9, "PBEsol on the mesh": -12.6}, "axial_b_MHz": {"HSE06": -1.52, "DD-PBE0": -1.6, "r²SCAN": -2.0, "PBEsol": -1.66, "PBEsol on the mesh": -1.43}, "principal_values_in_HSE06_MHz": [-20.5, -16.3, -15.6], "axis_of_b_in_HSE06": "1.00 0.00 0.00", "quadrupole_coupling_eQVzz/h_MHz": {"HSE06": 14.8, "DD-PBE0": 14.8, "r²SCAN": 12.6, "PBEsol": 10.4, "PBEsol on the mesh": 10.6}, "η_in_HSE06": 0.65}, {"nucleus": "⁶⁷Zn", "count": 2, "place_Å": "-1.71 1.66 3.67", "from_the_nearest_atom_with_the_most_spin_Å": 2.01, "neighbours": "4 O at 1.94 to 2.01 Å", "spin_on_each_atom": {"HSE06": 0.003, "DD-PBE0": 0.004, "r²SCAN": 0.008, "PBEsol": 0.01, "PBEsol on the mesh": 0.011}, "spin_in_its_sphere_in_HSE06": {"s": -0.004, "p": -0.007, "d": 0.014}, "isotropic_a_MHz": {"HSE06": -16.6, "DD-PBE0": -16.6, "r²SCAN": -17.1, "PBEsol": -12.4, "PBEsol on the mesh": -12.8}, "axial_b_MHz": {"HSE06": -1.44, "DD-PBE0": -1.51, "r²SCAN": -1.63, "PBEsol": -1.28, "PBEsol on the mesh": -1.32}, "principal_values_in_HSE06_MHz": [-19.4, -15.7, -14.5], "axis_of_b_in_HSE06": "0.52 0.85 0.01", "quadrupole_coupling_eQVzz/h_MHz": {"HSE06": 15.4, "DD-PBE0": 15.3, "r²SCAN": 13.2, "PBEsol": 11.3, "PBEsol on the mesh": 11.3}, "η_in_HSE06": 0.46}, {"nucleus": "¹⁷O", "count": 1, "place_Å": "0.00 -1.19 5.64", "from_the_nearest_atom_with_the_most_spin_Å": 2.98, "neighbours": "4 Zn at 1.98 Å", "spin_on_each_atom": {"HSE06": 0.031, "DD-PBE0": 0.033, "r²SCAN": 0.044, "PBEsol": 0.039, "PBEsol on the mesh": 0.035}, "spin_in_its_sphere_in_HSE06": {"s": 0.001, "p": 0.029}, "isotropic_a_MHz": {"HSE06": -4.44, "DD-PBE0": -4.17, "r²SCAN": -5.0, "PBEsol": -1.59, "PBEsol on the mesh": -1.08}, "core's_part_of_a_in_HSE06_MHz": 4.84, "axial_b_MHz": {"HSE06": -5.87, "DD-PBE0": -6.14, "r²SCAN": -7.86, "PBEsol": -6.17, "PBEsol on the mesh": -5.41}, "principal_values_in_HSE06_MHz": [-16.2, 1.46, 1.41], "axis_of_b_in_HSE06": "0.00 -0.54 0.84", "quadrupole_coupling_eQVzz/h_MHz": {"HSE06": -0.45, "DD-PBE0": -0.47, "r²SCAN": -0.55, "PBEsol": -0.34, "PBEsol on the mesh": -0.37}, "η_in_HSE06": 0.98}, {"nucleus": "¹⁷O", "count": 2, "place_Å": "-1.61 1.61 5.64", "from_the_nearest_atom_with_the_most_spin_Å": 2.98, "neighbours": "4 Zn at 1.97 to 1.98 Å", "spin_on_each_atom": {"HSE06": 0.028, "DD-PBE0": 0.03, "r²SCAN": 0.037, "PBEsol": 0.03, "PBEsol on the mesh": 0.034}, "spin_in_its_sphere_in_HSE06": {"s": 0.001, "p": 0.027}, "isotropic_a_MHz": {"HSE06": -4.02, "DD-PBE0": -3.78, "r²SCAN": -4.06, "PBEsol": -0.57, "PBEsol on the mesh": -1.0}, "core's_part_of_a_in_HSE06_MHz": 4.42, "axial_b_MHz": {"HSE06": -5.41, "DD-PBE0": -5.64, "r²SCAN": -6.76, "PBEsol": -4.67, "PBEsol on the mesh": -5.12}, "principal_values_in_HSE06_MHz": [-14.8, 1.44, 1.35], "axis_of_b_in_HSE06": "-0.45 0.26 0.85", "quadrupole_coupling_eQVzz/h_MHz": {"HSE06": -0.45, "DD-PBE0": -0.47, "r²SCAN": -0.62, "PBEsol": -0.52, "PBEsol on the mesh": -0.43}, "η_in_HSE06": 0.45}, {"nucleus": "⁶⁷Zn", "count": 1, "place_Å": "0.00 0.67 6.30", "from_the_nearest_atom_with_the_most_spin_Å": 2.99, "neighbours": "4 O at 1.97 to 1.98 Å", "spin_on_each_atom": {"HSE06": -0.003, "DD-PBE0": -0.003, "r²SCAN": -0.003, "PBEsol": 0.0, "PBEsol on the mesh": -0.001}, "spin_in_its_sphere_in_HSE06": {"s": -0.001, "p": -0.001}, "isotropic_a_MHz": {"HSE06": -3.9, "DD-PBE0": -3.9, "r²SCAN": -4.55, "PBEsol": -3.7, "PBEsol on the mesh": -3.85}, "axial_b_MHz": {"HSE06": 0.09, "DD-PBE0": 0.07, "r²SCAN": 0.01, "PBEsol": -0.01, "PBEsol on the mesh": 0.05}, "principal_values_in_HSE06_MHz": [-3.99, -3.98, -3.73], "axis_of_b_in_HSE06": "0.00 -0.04 1.00", "quadrupole_coupling_eQVzz/h_MHz": {"HSE06": -0.55, "DD-PBE0": -0.57, "r²SCAN": -0.41, "PBEsol": -0.29, "PBEsol on the mesh": -0.52}}, {"nucleus": "⁶⁷Zn", "count": 2, "place_Å": "-1.62 -2.13 6.28", "from_the_nearest_atom_with_the_most_spin_Å": 4.39, "neighbours": "4 O at 1.96 to 1.98 Å", "spin_on_each_atom": {"HSE06": 0.001, "DD-PBE0": 0.001, "r²SCAN": 0.002, "PBEsol": 0.003, "PBEsol on the mesh": 0.003}, "spin_in_its_sphere_in_HSE06": {"d": 0.001}, "isotropic_a_MHz": {"HSE06": -1.45, "DD-PBE0": -1.51, "r²SCAN": -3.01, "PBEsol": -2.39, "PBEsol on the mesh": -2.18}, "axial_b_MHz": {"HSE06": 0.18, "DD-PBE0": 0.19, "r²SCAN": 0.36, "PBEsol": 0.4, "PBEsol on the mesh": 0.33}, "principal_values_in_HSE06_MHz": [-1.71, -1.53, -1.09], "axis_of_b_in_HSE06": "0.88 0.40 -0.25", "quadrupole_coupling_eQVzz/h_MHz": {"HSE06": -1.92, "DD-PBE0": -1.93, "r²SCAN": -2.14, "PBEsol": -1.85, "PBEsol on the mesh": -1.77}, "η_in_HSE06": 0.9}], "agreement_between_methods": {"about": "Each is against HSE06. The overlap is 1 − Σ|s − s′|/Σ(|s| + |s′|) over all atoms, and is 1 where their spins are the same. The counts and the mean are over the shells above that have a principal value of 5 MHz or more in HSE06, and the mean is of the changes' sizes, in the principal value whose axis lies nearest to that of HSE06's largest. DD-PBE0 has nearly HSE06's share of exact exchange in this host, so their agreement is little test.", "DD-PBE0": {"overlap_of_the_atoms'_spins": 0.99, "shells_with_the_same_sign_of_a": "5 of 5", "same_strongest_shell": true, "mean_change_in_the_largest_principal_value_percent": 1}, "r²SCAN": {"overlap_of_the_atoms'_spins": 0.73, "shells_with_the_same_sign_of_a": "5 of 5", "same_strongest_shell": true, "mean_change_in_the_largest_principal_value_percent": 16}, "PBEsol": {"overlap_of_the_atoms'_spins": 0.53, "shells_with_the_same_sign_of_a": "5 of 5", "same_strongest_shell": true, "mean_change_in_the_largest_principal_value_percent": 30}}, "host_crystal": {"space_group": "P6_3mc", "primitive_cell_Å": ["3.2354 0.0000 0.0000", "-1.6177 2.8020 0.0000", "0.0000 0.0000 5.2115"], "supercell_matrix": [[2, 4, -1], [1, -3, -1], [-4, -3, -1]], "nearest_image_Å": 12.4}, "run_times": ["a rough start in PBEsol or PBEsol+U, an HSE06 relaxation, and the couplings in HSE06 and then in the three other methods, and in PBEsol on a mesh, in VASP (139 atoms): 7,469 s on 32 vCPUs (AMD EPYC).", "a rough start in PBEsol or PBEsol+U and an HSE06 relaxation of the other state, in VASP (139 atoms): 2,900 s on 32 vCPUs (AMD EPYC)."]}